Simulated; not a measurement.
{"formula": "CaSc2Se4", "space_group": "P2/m", "property": "band gap's change with temperature", "method": {"name": "the non-adiabatic theory of Allen, Heine and Cardona, with r²SCAN's electrons and harmonic phonons from displaced atoms in a supercell", "program": "VASP 6.6.1, with our DFT code for the Born charges and the electronic permittivity; UPET 0.3.1 for the learned potentials; phonopy 4.13.0 to test the phonons; and our own scripts for the force constants, the longest polar waves and Fröhlich's estimate", "known_error": "In our tests on tetrahedral group IV, III–V and II–VI semiconductors, 12 slopes near 300 K were typically 12% off measurement, mostly too gentle, and 15 zero-point shifts 40% off (most against the values in Miglio et al., arXiv:2011.12765), mostly too large in size, but other crystals may err far more: in LiH the method missed nearly all of the gap's measured fall from 0 to 300 K."}, "notes": ["Each shift, and each change of the cell, is from the static crystal, whose atoms are at rest. A band edge's shift is positive upward in energy. The edges' wave vectors are the ground state's, and a real or warm crystal may order its valleys otherwise. Excitons, spin–orbit coupling and the phonons' anharmonicity are left out.", "The phonons were calculated in one supercell, of 56 atoms and with one wave vector for its electrons, and interpolated to a mesh of 16×26×16, with a correction for longer polar waves.", "A broadening of the levels by 20 meV leaves the polar phonons' part of the slope unsure by about 20%, and usually too steep.", "The vibrations are calculated without rVV10, in the cell that was relaxed with it.", "Fröhlich's binding, αħω, is what the field of the polar phonons alone would give a carrier at its band edge, and is only for comparison. Its mass is the square of the mean of √m over directions and over the edge's bands, a polar phonon's energy from the edge."], "caution": "Some of these results are doubtful; see the notes after them.", "values": {"slope_at_300_K_meV_per_K": null, "zero_point_shift_meV": null, "shift_at_300_K_meV": null, "change_from_0_to_300_K_meV": null, "band_gap_at_300_K_in_r²SCAN+rVV10_eV": null, "by_vibrations_at_a_fixed_lattice": {"slope_at_300_K_meV_per_K": -0.21, "zero_point_shift_meV": -85, "shift_at_300_K_meV": -118}, "valence_edge_at_a_fixed_lattice": {"at": "Γ", "slope_at_300_K_meV_per_K": 0.13, "zero_point_shift_meV": 42, "shift_at_300_K_meV": 64}, "conduction_edge_at_a_fixed_lattice": {"at": "Γ", "slope_at_300_K_meV_per_K": -0.08, "zero_point_shift_meV": -43, "shift_at_300_K_meV": -54}, "frohlich_coupling": {"hole": 1.1, "electron": 1.2}, "frohlich_binding_meV": {"hole": 40, "electron": 43}, "frohlich_mass_m_e": {"hole": 0.5, "electron": 0.6}, "mean_electronic_permittivity": 6.9, "mean_static_permittivity": 15.9, "mean_polar_phonon_meV": 35, "mean_phonon_meV": 20, "rms_displacement_along_one_axis_pm": {"Ca": {"0 K": 5.2, "300 K": 9.9}, "Sc": {"0 K": 4.7, "300 K": 9.2}, "Se": {"0 K": 4.2, "300 K": 9.1}}}, "structure": {"cell": {"a": 6.645, "b": 3.921, "c": 7.064, "beta": 107.6}, "sites": [["Ca", "1a", 0, 0, 0], ["Sc", "1f", 0, 0.5, 0.5], ["Sc", "1g", 0.5, 0, 0.5], ["Se", "2m", 0.242, 0, 0.7231], ["Se", "2n", 0.2637, 0.5, 0.2692]], "relaxed_in": "r²SCAN+rVV10", "starting_structure": "a calculated one, made by putting other elements into a structure from the Materials Project or the Crystallography Open Database and relaxing it with the learned potential PET-OMat"}, "ground_state": {"method": "r²SCAN+rVV10", "program": "our DFT code", "energy_above_hull_meV_per_atom": 13, "band_gap_eV": 1.01, "magnetic_order": "none"}, "notes_on_the_results": {"notes": ["The thermal expansion is left out, since in the learned potential PET-OMAD, which relaxes the structure in place of DFT, some modes change so steeply with strain that the approximation fails by 300 K, as it does near a soft mode or in a very anharmonic crystal.", "Taken at face value it gives a mean linear coefficient of 22.5 × 10⁻⁶/K.", "Without the expansion there are no totals, and the values at a fixed lattice aren't those of a real crystal.", "Halving that mesh moves the shifts at 0 and 300 K by 11 and 2 meV, and the slope by 0.05 meV/K.", "In VASP's runs for the vibrations, the gap between the wave vectors of the ground state's edges is 1.04 eV before any shift.", "The remaining notes are on the crystal's structure and ground state.", "Another structure of this formula, one built by analogy with a form of CaSc₂S₄, in space group Pnma, lies 6 meV per atom below the crystal.", "At its size, the gap in r²SCAN+rVV10 is typically 20 to 40% too narrow, by our tests, and can be under half the real one."]}, "run_times": {"this_property": ["Our DFT code, r²SCAN single point (7 atoms, 140 k-points): 8 s on 4 vCPUs (AMD EPYC).", "Our DFT code, r²SCAN DFPT permittivity and Born charges with their ground state (7 atoms, 140 k-points, further k-points of its own for the field's response): 47 s on 16 vCPUs (Intel Xeon).", "The learned potential PET-OMAD, relaxation, and quasi-harmonic phonons in supercells (7-atom unit cell): 90 s on 4 vCPUs (AMD EPYC).", "Our DFT code, r²SCAN+rVV10 single point with band energies, 3 runs (7 atoms, 54 k-points, bands at 13 k-points): 8 to 9 s each on 4 vCPUs (AMD EPYC), summing to 25 s."]}}